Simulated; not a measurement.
{"formula": "SrTaAsO6", "space_group": "P312", "property": "lattice thermal conductivity", "of": {"temperature_K": 600}, "method": {"name": "the phonons' Boltzmann equation with three-phonon, four-phonon and isotope scattering, and wave-like tunnelling between branches, on forces from r²SCAN", "program": "The DFT code, phono3py 4.13 and FourPhonon 1.3, with our own scripts for the force constants", "known_error": "In our test of r²SCAN near 300 K on 7 crystals with such strongly damped phonons, it was typically a factor of 1.4 from the measured value, and mostly too low."}, "notes": ["The crystal is taken as perfectly ordered, and any mixing of its elements on one kind of site, as in a solid solution, would usually lower the conductivity, and greatly if their masses differ widely.", "The conductivity is a mean over directions, for the perfect lattice as it is at 0 K, whether or not that survives to this temperature.", "The force constants were fitted to the forces in 158 randomly displaced supercells, with Born charges found by perturbation theory with r²SCAN.", "The strongest bonds set the cubic forces' share, which says little of a loosely held atom.", "The carriers' medians are weighted by the heat that each mode carries, and that of the free path needn't be the product of the other two. These medians follow whichever modes still carry the heat, so more scattering can raise them.", "Branches are counted from the lowest at each wavevector.", "The phonons' mesh has 1,089 wavevectors, and a listed mode's share of the heat is that of all its equivalent wavevectors together. The modes nearest Γ also stand for the longer waves that the mesh misses, so their shares, and those of the lowest frequencies, depend on the mesh.", "Tunnelling between branches is in the conductivity, and is left out of the shares of the heat and of the medians.", "Wavevectors q are in the reciprocal axes of the conventional cell.", "The values leave out spin–orbit coupling.", "The remaining notes are on the crystal's structure and ground state.", "In a wide-gap oxide of Ti, V, Nb, Ta, Mo or W, the gap in r²SCAN is typically 0 to 15% below the measured edge of absorption, by our tests."], "caution": "Some of these results are doubtful; see the notes after them.", "values": {"conductivity_W_per_m_K": 2.6, "conductivity_by_axis_W_per_m_K": {"a": 3.1, "b": 3.1, "c": 1.7}, "isotopically_pure_conductivity_W_per_m_K": 2.6, "conductivity_in_100_nm_grains_W_per_m_K": 2.2, "conductivity_by_axis_within_one_100_nm_grain_W_per_m_K": {"a": 2.6, "b": 2.6, "c": 1.4}, "frequency_below_which_heat_is_carried_in_100_nm_grains_cm-1": {"50%": 67, "90%": 176}, "percent_of_heat_by_the_lowest_three_branches_in_100_nm_grains": 75, "lattice_thermal_diffusivity_mm2_per_s": 0.94, "isochoric_heat_capacity_MJ_per_m3_K": 2.81, "heat_carriers": {"median_free_path_nm": 11, "median_speed_km_per_s": 2.6, "median_lifetime_ps": 4.0, "percent_of_heat_capacity_that_carries_half_the_heat": 1.2}, "frequency_below_which_heat_is_carried_cm-1": {"50%": 58, "90%": 155}, "percent_of_heat_by_frequency_cm-1": {"0 to 50": 39, "50 to 100": 41, "100 to 150": 9, "150 to 200": 4, "200 to 250": 1, "250 to 300": 2, "over 300": 4}, "percent_of_heat_by_branch": {"1": 20, "2": 30, "3": 29, "4": 5, "5": 2, "6": 2, "7 to 27": 11}, "modes_that_carry_the_most_heat": [{"branch": 3, "at": "q = (1/11, 0, 0)", "equivalent_wavevectors": 6, "frequency_cm-1": 44, "speed_km_per_s": 6.4, "lifetime_ps": 18, "percent_of_heat": 10.4}, {"branch": 3, "at": "q = (1/11, 0, 1/9)", "equivalent_wavevectors": 12, "frequency_cm-1": 52, "speed_km_per_s": 5.7, "lifetime_ps": 5.8, "percent_of_heat": 4.9}, {"branch": 2, "at": "q = (1/11, 0, 1/9)", "equivalent_wavevectors": 12, "frequency_cm-1": 29, "speed_km_per_s": 2.9, "lifetime_ps": 20, "percent_of_heat": 4.3}, {"branch": 1, "at": "q = (1/11, 0, 1/9)", "equivalent_wavevectors": 12, "frequency_cm-1": 27, "speed_km_per_s": 3.4, "lifetime_ps": 11, "percent_of_heat": 3.4}, {"branch": 3, "at": "q = (0, 0, 1/9)", "equivalent_wavevectors": 2, "frequency_cm-1": 30, "speed_km_per_s": 4.2, "lifetime_ps": 26, "percent_of_heat": 2.5}, {"branch": 2, "at": "q = (1/11, 0, 0)", "equivalent_wavevectors": 6, "frequency_cm-1": 24, "speed_km_per_s": 3.5, "lifetime_ps": 11, "percent_of_heat": 1.9}, {"branch": 3, "at": "q = (1/11, 1/11, 0)", "equivalent_wavevectors": 6, "frequency_cm-1": 75, "speed_km_per_s": 5.6, "lifetime_ps": 5.1, "percent_of_heat": 1.8}, {"branch": 1, "at": "q = (1/11, 0, 0)", "equivalent_wavevectors": 6, "frequency_cm-1": 16, "speed_km_per_s": 2.2, "lifetime_ps": 21, "percent_of_heat": 1.5}], "heat_capacity_weighted_anharmonic_linewidth_percent_of_frequency": 4.3, "cubic_forces_at_classical_thermal_displacements_percent_of_harmonic": 18, "four_phonon_percent_of_heat_carrying_phonons_scattering": 11, "tunnelling_percent_of_conductivity": 14}, "structure": {"cell": {"a": 5.128, "c": 5.345}, "sites": [["Sr", "1a", 0, 0, 0], ["Ta", "1d", "1/3", "2/3", 0.5], ["As", "1f", "2/3", "1/3", 0.5], ["O", "6l", 0.3939, 0.0208, 0.3023]], "relaxed_in": "r²SCAN", "starting_structure": "a calculated one from the Alexandria database"}, "ground_state": {"method": "r²SCAN", "program": "dft", "energy_above_hull_meV_per_atom": 71, "magnetic_order": "none"}, "notes_on_the_results": {"notes": ["The conductivity would be 11% higher without four-phonon scattering, and unchanged in the relaxation-time approximation.", "Our own correction for the longest sound waves, which phono3py's mesh samples poorly, gives 11% of the conductivity.", "The grains' walls are taken to scatter every phonon. The conductivity in grains includes 0.38 W/(m K) of tunnelling, which was calculated again with the walls' scattering added to the modes' widths. The values by axis within one grain include tunnelling.", "Tunnelling isn't calculated again for the mean values without four-phonon scattering and with one isotope of each element, but is held at 0.38 W/(m K).", "By the fitted force constants, the lowest optical mode at Γ is 84 cm⁻¹, moving the atoms mostly along c, with 43% of its kinetic energy on As, 36% on Ta and 20% on O; and the lowest mode of the waves that double the cell, at L, is 33 cm⁻¹, with 46% of its kinetic energy on Ta, 38% on Sr and 12% on O. Under 40 cm⁻¹ the fit can be off by tens of cm⁻¹, and can hide a weak instability. A mode can be low because its atoms are heavy, so these shares needn't show which atom is held most loosely.", "At 600 K its phonons are strongly damped. Heat then also shifts their frequencies, which is left out, and can change the value by a third or more.", "A separate calculation of its harmonic spectrum, by frozen waves, found no imaginary mode at its own wavevectors."]}, "run_times": {"this_property": ["Drawing of randomly displaced supercells: 1 s on 4 vCPUs (Intel Xeon).", "r²SCAN single point, 160 runs: from 8 s (27 atoms, 9 k-points) to 25 s (45 atoms, 2×2×2 k-mesh) on 4 vCPUs (AMD EPYC), summing to 41 min.", "r²SCAN single point, 2 runs (45 atoms, 12 k-points): 6 to 9 s each on 16 vCPUs (AMD EPYC).", "r²SCAN DFPT permittivity and Born charges with their ground state (9 atoms, 81 k-points, further k-points of its own for the field's response): 21 s on 4 vCPUs (AMD EPYC).", "phono3py and FourPhonon, phonon Boltzmann transport with three-phonon scattering and randomly sampled four-phonon processes, after a fit of force constants to given forces (9 atoms, 1,089 three-phonon q-points): 4.4 min on 16 vCPUs (AMD EPYC).", "Together these used 4.0 vCPU-hours."]}}